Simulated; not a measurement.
{"formula": "Ba3B10O17Br2", "space_group": "C2/c", "property": "effective masses", "method": {"name": "r²SCAN without spin–orbit coupling or phonons, as the bare bands' conductivity masses, averaged over each edge's carriers at 300 K", "program": "The DFT code and BoltzTraP2 26.3.1", "known_error": "We have no test on bands as narrow as its holes', whose masses depend strongly on the functional, and whose real carriers often hop as small polarons, while in our tests the electrons' masses of 12 semiconductors were 8% off HSE06's."}, "notes": ["A carrier's mass is the harmonic mean over directions.", "The distance to the next band is the least at one k-point, among the states within 0.1 eV of the edge.", "A density-of-states mass gives the effective density of states at 300 K, and can lie under the conductivity mass where a band isn't parabolic.", "Values are capped at 50 mₑ. A heavier mass is only rough, and the interpolation's noise can make it far too light.", "The remaining notes are on the crystal's structure and ground state.", "The gap in r²SCAN is typically 20 to 30% too narrow, by our tests."], "structure": {"cell": {"a": 11.688, "b": 6.669, "c": 22.548, "beta": 102.76}, "sites": [["Ba", "4e", 0, 0.1481, 0.25], ["Ba", "8f", 0.1132, 0.2808, 0.0557], ["B", "8f", 0.0244, 0.3324, 0.8093], ["B", "8f", 0.0318, 0.2211, 0.9129], ["B", "8f", 0.113, 0.4426, 0.3923], ["B", "8f", 0.1641, 0.087, 0.4276], ["B", "8f", 0.1791, 0.1779, 0.5708], ["O", "4e", 0, 0.727, 0.25], ["O", "8f", 0.0038, 0.1876, 0.8485], ["O", "8f", 0.0543, 0.4314, 0.9295], ["O", "8f", 0.0617, 0.1381, 0.5586], ["O", "8f", 0.0713, 0.4844, 0.3275], ["O", "8f", 0.0841, 0.2268, 0.4017], ["O", "8f", 0.1405, 0.1044, 0.9417], ["O", "8f", 0.2175, 0.3625, 0.5553], ["O", "8f", 0.2422, 0.469, 0.409], ["Br", "8f", 0.2252, 0.4223, 0.1943]], "relaxed_in": "r²SCAN", "starting_structure": "a measured one from the Crystallography Open Database"}, "values": {"electron_mass_mₑ": 0.6, "electron_masses_by_direction_mₑ": {"at 14° from a": 0.53, "across that direction": 0.65}, "electron_density_of_states_mass_mₑ": 0.58, "effective_density_of_conduction_states_at_300_K_per_cm3": 1.1e+19, "conduction_bottom_at": "Γ", "distance_to_the_next_conduction_band_eV": 0.06, "hole_mass_mₑ": 12, "hole_masses_by_direction_mₑ": {"along b": 6.6, "along a": 11, "normal to the ab plane": "over 50"}, "hole_density_of_states_mass_mₑ": 7.8, "effective_density_of_valence_states_at_300_K_per_cm3": 5.4e+20, "valence_top_at": "Γ", "distance_to_the_next_valence_band_eV": 0.0}, "ground_state": {"method": "r²SCAN", "program": "dft", "energy_above_hull_meV_per_atom": 0, "magnetic_order": "none"}, "notes_on_the_results": {"notes": ["Holes, whose edge lies at Γ: 6.56 mₑ along b, 11.4 along a and 870 normal to the ab plane, with a harmonic mean of 12.4. Their density-of-states mass, with all bands and valleys, is 7.77 mₑ. Two bands meet at the edge, to within 5 meV."]}, "run_times": {"this_property": ["r²SCAN single point with band energies, 6 runs (64 atoms, 12 k-points): from 14 s (bands at 12 k-points) to 2.2 min (bands at 320 k-points) on 16 vCPUs (AMD EPYC), summing to 6.5 min.", "BoltzTraP2, band interpolation and Boltzmann transport (64 atoms, 10 bands, 175 irreducible k-points): 9 s on 4 vCPUs (Intel Xeon).", "Together these used 1.8 vCPU-hours."]}}